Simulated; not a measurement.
{"formula": "Ca2Rh3Ge", "space_group": "R-3m", "property": "electric field gradients and quadrupole couplings", "method": {"name": "r²SCAN", "program": "dft", "known_error": "In our tests on 74 crystals, 83 quadrupole couplings of various elements lay typically 10% from the measured ones, and within 25% four times in five, though small ones can be far off."}, "notes": ["The gradients are for atoms at rest. Vzz is the tensor's principal value of largest size. A coupling is the size of eQVzz/h, for the isotope's tabulated quadrupole moment Q (Stone, IAEA, INDC(NDS)-0833, 2021)."], "caution": "Some of these results are doubtful; see the notes after them.", "structure": {"cell": {"a": 5.529, "c": 11.951}, "sites": [["Ca", "6c", 0, 0, 0.3725], ["Rh", "9d", 0.5, 0, 0.5], ["Ge", "3a", 0, 0, 0]], "relaxed_in": "r²SCAN", "starting_structure": "a calculated one from the Open Quantum Materials Database"}, "values": {"sites": {"Ca": {"Vzz_1e21_V_per_m2": 0.01}, "Rh": {"Vzz_1e21_V_per_m2": -8.13, "asymmetry": 0.33}, "Ge": {"Vzz_1e21_V_per_m2": -8.44, "asymmetry": 0.0, "isotope": "73Ge", "quadrupole_coupling_size_MHz": 40.0, "highest_NQR_line_MHz": 6.66}}}, "ground_state": {"method": "r²SCAN", "program": "dft", "energy_above_hull_meV_per_atom": 0, "magnetic_order": "none"}, "notes_on_the_results": {"notes": ["At Rh and Ge, a coarser mesh of k-points may change the gradient by up to a quarter, or by 0.04 × 10²¹ V/m² where it is small.", "At Ca the asymmetry comes out as 0.00, with Vzz along c (towards a neighbouring Ca), and 43Ca's coupling and highest NQR line as 0.012 and 0.003 MHz. Only Vzz is given as a value, and it shows only that the gradient is near zero, since in a metal so small a one may be mostly the k-mesh's noise."]}, "run_times": {"this_property": ["r²SCAN single point with electric field gradients (6 atoms, 16×16×16 k-mesh): 12 s on 16 vCPUs (AMD EPYC).", "r²SCAN single point with electric field gradients (6 atoms, 13×13×13 k-mesh): 21 s on 4 vCPUs (AMD EPYC).", "Together these used 4.6 vCPU-minutes."]}}